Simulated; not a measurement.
{"formula": "Ti13Bi3", "space_group": "Amm2", "property": "magnetic ground state among collinear orders", "method": {"name": "r²SCAN", "program": "dft", "known_error": "On metals with no moment on V to Ni or in an f shell in our tests, it told rightly whether a magnet has a net moment or is an antiferromagnet in 4 of 7, gave moments to 7 of 18 that have no magnetic order, and made weak magnets' moments several times too large. Its competing phases and elements may have used any of our builds. Put on one zero, their energies agreed within 0.13 meV per atom in nine of ten, but about one magnetic run in fifty ended in another state."}, "notes": ["The moments are spins alone, and a site's is that within a sphere whose radius is about 0.4 of its atom's shortest bond.", "A label such as Ti1 counts that element's sites, in the structure's order.", "The values with spin–orbit coupling rest on a further run, with no atom moved and the spins started along c. All the others leave it out.", "The polarisation is averaged over about 0.1 eV.", "r²SCAN can give a metal moments that are too large, or that the real one lacks, and can choose the wrong order."], "caution": "Some of these results are doubtful; see the notes after them.", "values": {"magnetic_order": "ferrimagnetic", "kind_of_order_is_decided_in_this_method": true, "net_moment_μB_per_formula_unit": 4.35, "magnetisation_T": 0.17, "site_moments_μB": {"Ti1": 0.84, "Ti2": 0.42, "Ti3": -0.75, "Ti4": -0.41, "Ti5": -0.46, "Ti6": 1.01, "Ti7": 0.72, "Bi1": -0.05, "Bi2": -0.03}, "spin_polarisation_at_fermi_level_percent": 34, "with_spin_orbit": {"sizes_of_spin_moments_μB": {"Ti": {"from": 0.41, "to": 1.01}}, "net_spin_moment_μB_per_formula_unit": 4.35}, "without_it_on_the_same_k_points": {"sizes_of_spin_moments_μB": {"Ti": {"from": 0.41, "to": 1.01}}, "net_spin_moment_μB_per_formula_unit": 4.31}, "list_of_orders": [{"order": "the ground state's order (spins opposed in all of the Ti2–Ti4 pairs at 2.74 Å, none of the Ti3–Ti4 pairs at 2.79 Å, all of the Ti3–Ti7 pairs at 2.88 Å and none of the Ti6–Ti7 pairs at 2.92 Å)", "energy_meV_per_magnetic_atom": 0}, {"order": "spins opposed in all of the Ti2–Ti4 pairs at 2.74 Å, all of the Ti3–Ti4 pairs at 2.79 Å, none of the Ti3–Ti7 pairs at 2.88 Å and all of the Ti6–Ti7 pairs at 2.92 Å (0.2 to 0.9 μB on Ti)", "energy_meV_per_magnetic_atom": 28}, {"order": "spins opposed in all of the Ti2–Ti4 pairs at 2.74 Å and none of the Ti6–Ti7 pairs at 2.92 Å (0.3 to 0.7 μB on only 77% of the Ti)", "energy_meV_per_magnetic_atom": 28}]}, "structure": {"cell": {"a": 7.459, "b": 8.771, "c": 9.243}, "sites": [["Ti", "2a", 0, 0, 0], ["Ti", "2a", 0, 0, 0.4747], ["Ti", "2b", 0.5, 0, 0.4836], ["Ti", "4c", 0.2508, 0, 0.2584], ["Ti", "4d", 0, 0.2272, 0.2367], ["Ti", "4e", 0.5, 0.2422, 0.7431], ["Ti", "8f", 0.2468, 0.2486, 0.4845], ["Bi", "2b", 0.5, 0, 0.0263], ["Bi", "4c", 0.2337, 0, 0.7234]], "relaxed_in": "r²SCAN", "starting_structure": "a calculated one from the Alexandria database"}, "ground_state": {"method": "r²SCAN", "program": "dft", "energy_above_hull_meV_per_atom": 53}, "notes_on_the_results": {"notes": ["By their coarse meshes of k-points, the list's energies can be several meV off.", "Spins are opposed in all of the Ti3–Ti7 pairs at 2.88 Å and in none of the Ti6–Ti7 pairs at 2.92 Å.", "This is the lowest state found from 68 collinear starts. The list's distances and energies, per magnetic atom, are from rougher runs with fewer k-points, on the structure relaxed from parallel spins. Some spins of a parallel start turned over by themselves, so there is no relaxed parallel state to compare with. The list leaves out further states, from +33 up. The atoms that count as magnetic here are 62% of the Ti."]}}